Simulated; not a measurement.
{"formula": "BaWO4", "space_group": "I4_1/a", "property": "permittivity and refractive index", "units": {}, "notes": ["The starting structure is a calculated one from the Materials Project, with 12 atoms in the primitive cell.", "The ground states with a U are in PBE+U (U = 6.2 eV on W).", "A method without structure_from relaxed the crystal itself. Its time sums all of its runs on this crystal, with any search of magnetic orders. A method with structure_from starts from that ground state, whose runs its time leaves out, and so does one with relaxed_again_from, which then relaxes the crystal by its own method. Runs on elements and free atoms, which many crystals share, are mostly left out too. Machines differ, so like runs' times can differ severalfold. K-points are counted before symmetry."], "notes_on_several_methods": [{"methods": ["B3LYP", "HSE06", "HSE06+D3", "HSEsol", "PBE0", "r²SCAN0", "r²SCANh"], "note": "The force constants come from a coarser k-mesh than usual, and are corrected by the change that r²SCAN shows between the two."}], "calculated": {"the local density approximation": [{"method": "LDA", "program": "our DFT code", "structure_from": "LDA", "calculation": "the dielectric response", "qualified_as": {"refractive index": "of the electrons alone, at long wavelengths", "birefringence": "of the electrons alone, at long wavelengths; in size"}, "values": {"static permittivity": 9.05, "electronic permittivity": 3.67, "refractive index": 1.91, "birefringence": 0.005}, "details": {"static permittivity": "a mean over directions, with 9.62 along a and 7.9 along c of the calculated I4_1/a cell", "electronic permittivity": "a mean over directions, with 3.66 along a and 3.68 along c of the calculated I4_1/a cell", "refractive index": "a mean over directions, with 1.91 along a and 1.92 along c of the calculated I4_1/a cell"}, "vCPU_hours": 0.16, "longest_run": "Our DFT code, LDA DFPT Γ-point phonons, permittivity and Born charges with their ground state (12 atoms, 4×4×4 k-mesh): 37 s on 16 vCPUs (AMD EPYC)"}], "GGAs": [{"method": "BLYP", "program": "our DFT code", "structure_from": "BLYP", "calculation": "the dielectric response", "qualified_as": {"refractive index": "of the electrons alone, at long wavelengths", "birefringence": "of the electrons alone, at long wavelengths; in size"}, "values": {"static permittivity": 9.75, "electronic permittivity": 3.26, "refractive index": 1.81, "birefringence": 0.00516}, "details": {"static permittivity": "a mean over directions, with 10.2 along a and 8.93 along c of the calculated I4_1/a cell", "electronic permittivity": "a mean over directions, with 3.26 along a and 3.25 along c of the calculated I4_1/a cell", "refractive index": "a mean over directions, with 1.81 along a and 1.8 along c of the calculated I4_1/a cell"}, "vCPU_hours": 0.32, "longest_run": "Our DFT code, BLYP DFPT Γ-point phonons, permittivity and Born charges with their ground state (12 atoms, 4×4×4 k-mesh): 73 s on 16 vCPUs (AMD EPYC)"}, {"method": "PBE", "program": "our DFT code", "structure_from": "PBE", "calculation": "the dielectric response", "qualified_as": {"refractive index": "of the electrons alone, at long wavelengths", "birefringence": "of the electrons alone, at long wavelengths; in size"}, "values": {"static permittivity": 9.79, "electronic permittivity": 3.37, "refractive index": 1.84, "birefringence": 0.00192}, "details": {"static permittivity": "a mean over directions, with 10.3 along a and 8.76 along c of the calculated I4_1/a cell"}, "vCPU_hours": 0.17, "longest_run": "Our DFT code, PBE DFPT Γ-point phonons, permittivity and Born charges with their ground state (12 atoms, 4×4×4 k-mesh): 39 s on 16 vCPUs (Intel Xeon)"}, {"method": "PBEsol", "program": "our DFT code", "structure_from": "PBEsol", "calculation": "the dielectric response", "qualified_as": {"refractive index": "of the electrons alone, at long wavelengths", "birefringence": "of the electrons alone, at long wavelengths; in size"}, "values": {"static permittivity": 9.37, "electronic permittivity": 3.55, "refractive index": 1.88, "birefringence": 0.00252}, "details": {"static permittivity": "a mean over directions, with 9.93 along a and 8.24 along c of the calculated I4_1/a cell", "electronic permittivity": "a mean over directions, with 3.54 along a and 3.55 along c of the calculated I4_1/a cell", "refractive index": "a mean over directions, with 1.88 along a and 1.89 along c of the calculated I4_1/a cell"}, "vCPU_hours": 0.17, "longest_run": "Our DFT code, PBEsol DFPT Γ-point phonons, permittivity and Born charges with their ground state (12 atoms, 4×4×4 k-mesh): 39 s on 16 vCPUs (AMD EPYC)"}, {"method": "revPBE", "program": "our DFT code", "structure_from": "revPBE", "calculation": "the dielectric response", "qualified_as": {"refractive index": "of the electrons alone, at long wavelengths", "birefringence": "of the electrons alone, at long wavelengths; in size"}, "values": {"static permittivity": 10.9, "electronic permittivity": 3.25, "refractive index": 1.8, "birefringence": 0.00525}, "details": {"static permittivity": "a mean over directions, with 11.4 along a and 9.94 along c of the calculated I4_1/a cell", "electronic permittivity": "a mean over directions, with 3.26 along a and 3.24 along c of the calculated I4_1/a cell", "refractive index": "a mean over directions, with 1.81 along a and 1.8 along c of the calculated I4_1/a cell"}, "vCPU_hours": 0.23, "longest_run": "Our DFT code, revPBE DFPT Γ-point phonons, permittivity and Born charges with their ground state (12 atoms, 4×4×4 k-mesh): 52 s on 16 vCPUs (AMD EPYC)"}, {"method": "RPBE", "program": "our DFT code", "structure_from": "RPBE", "calculation": "the dielectric response", "qualified_as": {"refractive index": "of the electrons alone, at long wavelengths", "birefringence": "of the electrons alone, at long wavelengths; in size"}, "values": {"static permittivity": 11.4, "electronic permittivity": 3.22, "refractive index": 1.79, "birefringence": 0.00636}, "details": {"static permittivity": "a mean over directions, with 11.9 along a and 10.4 along c of the calculated I4_1/a cell", "electronic permittivity": "a mean over directions, with 3.22 along a and 3.2 along c of the calculated I4_1/a cell", "refractive index": "a mean over directions, with 1.8 along a and 1.79 along c of the calculated I4_1/a cell"}, "vCPU_hours": 0.17, "longest_run": "Our DFT code, RPBE DFPT Γ-point phonons, permittivity and Born charges with their ground state (12 atoms, 4×4×4 k-mesh): 38 s on 16 vCPUs (AMD EPYC)"}], "GGAs with dispersion forces": [{"method": "PBE+D3", "program": "our DFT code", "structure_from": "PBE+D3", "calculation": "the dielectric response", "qualified_as": {"refractive index": "of the electrons alone, at long wavelengths", "birefringence": "of the electrons alone, at long wavelengths; in size"}, "values": {"static permittivity": 9.32, "electronic permittivity": 3.44, "refractive index": 1.85, "birefringence": 0.000225}, "details": {"static permittivity": "a mean over directions, with 9.87 along a and 8.23 along c of the calculated I4_1/a cell"}, "vCPU_hours": 0.46, "longest_run": "Our DFT code, PBE+D3 DFPT Γ-point phonons, permittivity and Born charges with their ground state (12 atoms, 4×4×4 k-mesh): 1.7 min on 16 vCPUs (Intel Xeon)"}, {"method": "revPBE+D3", "program": "our DFT code", "structure_from": "revPBE+D3", "calculation": "the dielectric response", "qualified_as": {"refractive index": "of the electrons alone, at long wavelengths", "birefringence": "of the electrons alone, at long wavelengths; in size"}, "values": {"static permittivity": 9.52, "electronic permittivity": 3.38, "refractive index": 1.84, "birefringence": 0.000583}, "details": {"static permittivity": "a mean over directions, with 10.1 along a and 8.39 along c of the calculated I4_1/a cell"}, "vCPU_hours": 0.21, "longest_run": "Our DFT code, revPBE+D3 DFPT Γ-point phonons, permittivity and Born charges with their ground state (12 atoms, 4×4×4 k-mesh): 48 s on 16 vCPUs (AMD EPYC)"}], "meta-GGAs": [{"method": "r²SCAN", "program": "our DFT code", "structure_from": "r²SCAN", "calculation": "the dielectric response", "qualified_as": {"refractive index": "of the electrons alone, at long wavelengths", "birefringence": "of the electrons alone, at long wavelengths; in size"}, "values": {"static permittivity": 8.69, "electronic permittivity": 3.27, "refractive index": 1.81, "birefringence": 0.000472}, "details": {"static permittivity": "a mean over directions, with 9.23 along a and 7.6 along c of the calculated I4_1/a cell"}, "vCPU_hours": 0.47, "longest_run": "Our DFT code, r²SCAN DFPT Γ-point phonons, permittivity and Born charges with their ground state (12 atoms, 4×4×4 k-mesh): 1.8 min on 16 vCPUs (Intel Xeon)"}, {"method": "r²SCAN", "program": "VASP 6.6.1", "structure_from": "r²SCAN", "calculation": "the dielectric response", "qualified_as": {"refractive index": "of the electrons alone, at long wavelengths", "birefringence": "of the electrons alone, at long wavelengths; in size"}, "notes": ["VASP calculated the response to a field from finite fields, and the vibrations at Γ from displacements in r²SCAN, for the crystal as our DFT code relaxed it."], "values": {"static permittivity": 8.71, "electronic permittivity": 3.26, "refractive index": 1.81, "birefringence": 0.000367}, "details": {"static permittivity": "a mean over directions, with 9.27 along a and 7.59 along c of the calculated I4_1/a cell"}}, {"method": "r²SCAN", "program": "our DFT code", "structure_from": "r²SCAN+rVV10", "calculation": "the dielectric response", "qualified_as": {"refractive index": "of the electrons alone, at long wavelengths", "birefringence": "of the electrons alone, at long wavelengths; in size"}, "values": {"electronic permittivity": 3.32, "refractive index": 1.82, "birefringence": 0.00105}, "details": {"electronic permittivity": "a mean over directions, with 3.31 along a and 3.32 along c of the calculated I4_1/a cell"}, "vCPU_hours": 1.3, "longest_run": "Our DFT code, r²SCAN+rVV10 finite-difference Γ-point phonons with their ground state (12 atoms, 4×4×4 k-mesh): 3.3 min on 16 vCPUs (Intel Xeon)", "time_is_shared_with": ["r²SCAN+rVV10"]}, {"method": "r²SCAN", "program": "our DFT code", "structure_from": "r²SCAN+D4", "calculation": "the dielectric response", "qualified_as": {"refractive index": "of the electrons alone, at long wavelengths", "birefringence": "of the electrons alone, at long wavelengths; in size"}, "values": {"electronic permittivity": 3.29, "refractive index": 1.81, "birefringence": 3.86e-05}, "vCPU_hours": 1.6, "longest_run": "Our DFT code, r²SCAN+D4 finite-difference Γ-point phonons with their ground state (12 atoms, 4×4×4 k-mesh): 3.7 min on 16 vCPUs (Intel Xeon)", "time_is_shared_with": ["r²SCAN+D4"]}, {"method": "r²SCAN+D3", "program": "our DFT code", "structure_from": "r²SCAN+D3", "calculation": "the dielectric response", "qualified_as": {"refractive index": "of the electrons alone, at long wavelengths", "birefringence": "of the electrons alone, at long wavelengths; in size"}, "values": {"static permittivity": 8.58, "electronic permittivity": 3.3, "refractive index": 1.82, "birefringence": 0.000208}, "details": {"static permittivity": "a mean over directions, with 9.15 along a and 7.45 along c of the calculated I4_1/a cell"}, "vCPU_hours": 1.1, "longest_run": "Our DFT code, r²SCAN+D3 DFPT Γ-point phonons, permittivity and Born charges with their ground state (12 atoms, 4×4×4 k-mesh): 4.0 min on 16 vCPUs (Intel Xeon)"}, {"method": "r²SCAN+D4", "program": "our DFT code", "structure_from": "r²SCAN+D4", "calculation": "the dielectric response", "values": {"static permittivity": 8.6}, "details": {"static permittivity": "a mean over directions, with 9.16 along a and 7.48 along c of the calculated I4_1/a cell"}, "vCPU_hours": 1.6, "longest_run": "Our DFT code, r²SCAN+D4 finite-difference Γ-point phonons with their ground state (12 atoms, 4×4×4 k-mesh): 3.7 min on 16 vCPUs (Intel Xeon)", "time_is_shared_with": ["r²SCAN"]}, {"method": "r²SCAN+rVV10", "program": "our DFT code", "structure_from": "r²SCAN+rVV10", "calculation": "the dielectric response", "values": {"static permittivity": 8.55}, "details": {"static permittivity": "a mean over directions, with 9.14 along a and 7.37 along c of the calculated I4_1/a cell"}, "vCPU_hours": 1.3, "longest_run": "Our DFT code, r²SCAN+rVV10 finite-difference Γ-point phonons with their ground state (12 atoms, 4×4×4 k-mesh): 3.3 min on 16 vCPUs (Intel Xeon)", "time_is_shared_with": ["r²SCAN"]}], "functionals with a Hubbard U": [{"method": "PBE+U", "program": "our DFT code", "structure_from": "PBE+U", "calculation": "the dielectric response", "qualified_as": {"refractive index": "of the electrons alone, at long wavelengths", "birefringence": "of the electrons alone, at long wavelengths; in size"}, "values": {"static permittivity": 9.86, "electronic permittivity": 3.38, "refractive index": 1.84, "birefringence": 0.00268}, "details": {"static permittivity": "a mean over directions, with 10.4 along a and 8.86 along c of the calculated I4_1/a cell", "electronic permittivity": "a mean over directions, with 3.39 along a and 3.38 along c of the calculated I4_1/a cell"}, "vCPU_hours": 0.24, "longest_run": "Our DFT code, PBE+U DFPT Γ-point phonons, permittivity and Born charges with their ground state (12 atoms, 4×4×4 k-mesh): 54 s on 16 vCPUs (Intel Xeon)"}], "hybrid functionals": [{"method": "B3LYP", "program": "our DFT code", "structure_from": "B3LYP", "calculation": "the dielectric response", "qualified_as": {"refractive index": "of the electrons alone, at long wavelengths", "birefringence": "of the electrons alone, at long wavelengths; in size"}, "values": {"static permittivity": 8.95, "electronic permittivity": 3.07, "refractive index": 1.75, "birefringence": 0.00522}, "details": {"static permittivity": "a mean over directions, with 9.36 along a and 8.15 along c of the calculated I4_1/a cell", "electronic permittivity": "a mean over directions, with 3.08 along a and 3.06 along c of the calculated I4_1/a cell"}, "vCPU_hours": 5.4, "longest_run": "Our DFT code, B3LYP DFPT Γ-point phonons with their ground state (12 atoms, 16 k-points): 12 min on 16 vCPUs (Intel Xeon)"}, {"method": "HSE06", "program": "our DFT code", "structure_from": "HSE06", "calculation": "the dielectric response", "qualified_as": {"refractive index": "of the electrons alone, at long wavelengths", "birefringence": "of the electrons alone, at long wavelengths; in size"}, "values": {"static permittivity": 9.06, "electronic permittivity": 3.12, "refractive index": 1.77, "birefringence": 0.00303}, "details": {"static permittivity": "a mean over directions, with 9.55 along a and 8.09 along c of the calculated I4_1/a cell", "electronic permittivity": "a mean over directions, with 3.12 along a and 3.11 along c of the calculated I4_1/a cell", "refractive index": "a mean over directions, with 1.77 along a and 1.76 along c of the calculated I4_1/a cell"}, "vCPU_hours": 4.6, "longest_run": "Our DFT code, HSE06 DFPT Γ-point phonons with their ground state (12 atoms, 3×3×3 k-mesh): 12 min on 16 vCPUs (Intel Xeon)"}, {"method": "HSE06+D3", "program": "our DFT code", "structure_from": "HSE06+D3", "calculation": "the dielectric response", "qualified_as": {"refractive index": "of the electrons alone, at long wavelengths", "birefringence": "of the electrons alone, at long wavelengths; in size"}, "values": {"static permittivity": 8.58, "electronic permittivity": 3.2, "refractive index": 1.79, "birefringence": 0.00132}, "details": {"static permittivity": "a mean over directions, with 9.11 along a and 7.52 along c of the calculated I4_1/a cell", "electronic permittivity": "a mean over directions, with 3.2 along a and 3.19 along c of the calculated I4_1/a cell"}, "vCPU_hours": 9.6, "longest_run": "Our DFT code, HSE06+D3 DFPT Γ-point phonons with their ground state (12 atoms, 3×3×3 k-mesh): 28 min on 16 vCPUs (Intel Xeon)"}, {"method": "HSEsol", "program": "our DFT code", "structure_from": "HSEsol", "calculation": "the dielectric response", "qualified_as": {"refractive index": "of the electrons alone, at long wavelengths", "birefringence": "of the electrons alone, at long wavelengths; in size"}, "values": {"static permittivity": 8.69, "electronic permittivity": 3.23, "refractive index": 1.8, "birefringence": 2.17e-05}, "details": {"static permittivity": "a mean over directions, with 9.2 along a and 7.66 along c of the calculated I4_1/a cell"}, "vCPU_hours": 4.7, "longest_run": "Our DFT code, HSEsol DFPT permittivity and Born charges with their ground state (12 atoms, 16 k-points): 10 min on 16 vCPUs (Intel Xeon)"}, {"method": "PBE0", "program": "our DFT code", "structure_from": "PBE0", "calculation": "the dielectric response", "qualified_as": {"refractive index": "of the electrons alone, at long wavelengths", "birefringence": "of the electrons alone, at long wavelengths; in size"}, "values": {"static permittivity": 8.94, "electronic permittivity": 3.12, "refractive index": 1.77, "birefringence": 0.00244}, "details": {"static permittivity": "a mean over directions, with 9.43 along a and 7.97 along c of the calculated I4_1/a cell"}, "vCPU_hours": 2.7, "longest_run": "Our DFT code, PBE0 DFPT Γ-point phonons with their ground state (12 atoms, 3×3×3 k-mesh): 6.4 min on 16 vCPUs (AMD EPYC)"}, {"method": "r²SCAN with independent particles and HSE06's gap", "program": "our DFT code", "structure_from": "r²SCAN", "calculation": "an absorption spectrum", "qualified_as": {"electronic permittivity": "a mean over directions"}, "values": {"electronic permittivity": 3.52}, "vCPU_hours": 0.6, "longest_run": "Our DFT code, r²SCAN single point with independent-particle optics (12 atoms, 75 k-points, 62 empty bands): 4.5 min on 4 vCPUs (Intel Xeon)", "time_is_shared_with": ["r²SCAN with independent particles and HSE06's gap, at 589 nm", "r²SCAN with independent particles and HSE06's gap, at long wavelengths"]}, {"method": "r²SCAN with independent particles and HSE06's gap, at 589 nm", "program": "our DFT code", "structure_from": "r²SCAN", "calculation": "an absorption spectrum", "qualified_as": {"refractive index": "a mean over directions", "birefringence": "in size"}, "values": {"refractive index": 1.91, "birefringence": 0.022}, "vCPU_hours": 0.6, "longest_run": "Our DFT code, r²SCAN single point with independent-particle optics (12 atoms, 75 k-points, 62 empty bands): 4.5 min on 4 vCPUs (Intel Xeon)", "time_is_shared_with": ["r²SCAN with independent particles and HSE06's gap", "r²SCAN with independent particles and HSE06's gap, at long wavelengths"]}, {"method": "r²SCAN with independent particles and HSE06's gap, at long wavelengths", "program": "our DFT code", "structure_from": "r²SCAN", "calculation": "an absorption spectrum", "qualified_as": {"refractive index": "a mean over directions", "birefringence": "in size"}, "values": {"refractive index": 1.88, "birefringence": 0.0206}, "vCPU_hours": 0.6, "longest_run": "Our DFT code, r²SCAN single point with independent-particle optics (12 atoms, 75 k-points, 62 empty bands): 4.5 min on 4 vCPUs (Intel Xeon)", "time_is_shared_with": ["r²SCAN with independent particles and HSE06's gap", "r²SCAN with independent particles and HSE06's gap, at 589 nm"]}, {"method": "r²SCAN0", "program": "our DFT code", "structure_from": "r²SCAN0", "calculation": "the dielectric response", "qualified_as": {"refractive index": "of the electrons alone, at long wavelengths", "birefringence": "of the electrons alone, at long wavelengths; in size"}, "values": {"static permittivity": 8.29, "electronic permittivity": 3.07, "refractive index": 1.75, "birefringence": 0.00183}, "details": {"static permittivity": "a mean over directions, with 8.8 along a and 7.27 along c of the calculated I4_1/a cell"}, "vCPU_hours": 2.5, "longest_run": "Our DFT code, r²SCAN0 DFPT Γ-point phonons with their ground state (12 atoms, 3×3×3 k-mesh): 5.1 min on 16 vCPUs (AMD EPYC)"}, {"method": "r²SCANh", "program": "our DFT code", "structure_from": "r²SCANh", "calculation": "the dielectric response", "qualified_as": {"refractive index": "of the electrons alone, at long wavelengths", "birefringence": "of the electrons alone, at long wavelengths; in size"}, "values": {"static permittivity": 8.52, "electronic permittivity": 3.17, "refractive index": 1.78, "birefringence": 0.00121}, "details": {"static permittivity": "a mean over directions, with 9.06 along a and 7.46 along c of the calculated I4_1/a cell"}, "vCPU_hours": 4.6, "longest_run": "Our DFT code, r²SCANh DFPT Γ-point phonons with their ground state (12 atoms, 3×3×3 k-mesh): 9.8 min on 16 vCPUs (AMD EPYC)"}]}}